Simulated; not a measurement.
{"formula": "Zr6Rh7Al16", "space_group": "Fm-3m", "property": "phonon-limited electrical resistivity", "method": {"name": "An attempt at harmonic phonons and their coupling to each spin's electrons by linear response in PBEsol, without spin–orbit coupling", "program": "dft", "known_error": "It leaves out magnons and disorder of the spins, and in our tests it gave 0.24 to 0.79 times the measured resistivities of seven magnets that are ordered at 300 K, and Fe's current a polarisation of 21%, against 77% measured in a film (arXiv:2412.20531)."}, "notes": ["It's in PBEsol since we don't run r²SCAN's linear response on magnets."], "caution": "The crystal's structure or ground state is in some doubt; see the notes after the results.", "structure": {"cell": {"a": 12.273}, "sites": [["Zr", "24e", 0.3102, 0, 0], ["Rh", "4a", 0, 0, 0], ["Rh", "24d", 0, 0.25, 0.25], ["Al", "32f", 0.1195, 0.1195, 0.1195], ["Al", "32f", 0.3355, 0.3355, 0.3355]], "relaxed_in": "r²SCAN", "starting_structure": "a calculated one from the Materials Project"}, "values": {"resistivity_300K_microohm_cm": null}, "ground_state": {"method": "r²SCAN", "program": "dft", "energy_above_hull_meV_per_atom": 0, "magnetic_order": "ferromagnetic", "kind_of_order_is_decided_in_this_method": false}, "notes_on_the_results": {"notes": ["No value is given. PBEsol loses its moments, so the response would be of another state than the ground state's. Either state may be the real one.", "The remaining notes are on the crystal's structure and ground state.", "The magnetic order is undecided, since a rougher run with opposed spins, which are slight within the atomic spheres, ended near or below parallel spins and wasn't followed up. DFT often gives a metal weak moments that the real one lacks, so this one's may not be real."]}, "run_times": {"this_property": ["PBEsol single point, 2 runs (29 atoms): 22 s (3×3×3 k-mesh, spin-polarised) and 38 s (6×6×6 k-mesh) on 4 vCPUs (Intel Xeon).", "PBEsol single point (29 atoms, 6×6×6 k-mesh, spin-polarised): 24 s on 16 vCPUs (Intel Xeon).", "PBEsol relaxation (29 atoms, 5×5×5 k-mesh, 6 steps): 11 s on 16 vCPUs (Intel Xeon).", "Together these used 13 vCPU-minutes."]}}